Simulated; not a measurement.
{"formula": "C16H10AgClN2O4", "space_group": "Pc", "property": "effective masses", "method": {"name": "r²SCAN+rVV10 without spin–orbit coupling or phonons, as the bare bands' conductivity masses, averaged over each edge's carriers at 300 K", "program": "The DFT code and BoltzTraP2 26.3.1", "known_error": "We have no test on bands as narrow as its holes', whose masses depend strongly on the functional, and whose real carriers often hop as small polarons, while in our tests the electrons' masses of 12 semiconductors were 8% off HSE06's."}, "notes": ["A carrier's mass is the harmonic mean over directions.", "The distance to the next band is the least at one k-point, among the states within 0.1 eV of the edge.", "Values are capped at 50 mₑ. A heavier mass is only rough, and the interpolation's noise can make it far too light.", "Coordinates of k are in the reciprocal axes of the conventional cell.", "The remaining notes are on the crystal's structure and ground state.", "r²SCAN+rVV10 puts Cu's and Ag's filled d levels too high, so such a compound's gap is typically 0.6 to 1.1 eV too narrow, and can close."], "caution": "Some of these results are doubtful; see the notes after them.", "values": {"electron_mass_mₑ": 2.8, "electron_masses_by_direction_mₑ": {"along c": 1.3, "along b": 5.5, "normal to the bc plane": 12}, "electron_density_of_states_mass_mₑ": 3.3, "effective_density_of_conduction_states_at_300_K_per_cm3": 1.5e+20, "conduction_bottom_at": "Γ", "distance_to_the_next_conduction_band_eV": 0.13, "hole_mass_mₑ": 5.9, "hole_masses_by_direction_mₑ": {"along c": 2.0, "normal to the bc plane": "over 50", "along b": "over 50"}, "hole_density_of_states_mass_mₑ": 11, "effective_density_of_valence_states_at_300_K_per_cm3": 8.6e+20, "valence_top_at": "near k = (0.5, 0.19, 0)", "distance_to_the_next_valence_band_eV": 0.0}, "structure": {"cell": {"a": 10.566, "b": 5.348, "c": 13.404, "beta": 114.4}, "sites": [["Ag", "2a", -0.0028, 0.2005, -0.004], ["C", "2a", 0.083, 0.1431, 0.2394], ["C", "2a", 0.0957, 0.0141, 0.3331], ["C", "2a", 0.4632, 0.0365, 0.885], ["C", "2a", 0.4906, 0.1494, 0.4627], ["C", "2a", 0.5528, 0.4587, 0.1302], ["C", "2a", 0.5645, 0.2139, 0.8942], ["C", "2a", 0.5822, 0.2785, 0.2103], ["C", "2a", 0.6215, 0.1685, 0.5514], ["C", "2a", 0.6503, 0.3564, 0.6367], ["C", "2a", 0.6942, 0.1968, 0.9796], ["C", "2a", 0.7122, 0.2739, 0.2991], ["C", "2a", 0.7261, -0.0033, 0.557], ["C", "2a", 0.7795, 0.3557, 0.7293], ["C", "2a", 0.8098, 0.454, 0.3081], ["C", "2a", 0.8611, 0.0099, 0.648], ["C", "2a", 0.8813, 0.1663, 0.7383], ["O", "2a", 0.0567, 0.3464, 0.5822], ["O", "2a", 0.2142, 0.4564, 0.5055], ["O", "2a", 0.238, 0.0663, 0.5968], ["O", "2a", 0.2907, 0.4434, 0.6989], ["N", "2a", 0.9665, 0.1327, 0.1484], ["N", "2a", 0.9961, 0.139, 0.8325], ["H", "2a", 0.1669, 0.258, 0.2382], ["H", "2a", 0.1866, 0.034, 0.4095], ["H", "2a", 0.3624, 0.0485, 0.8167], ["H", "2a", 0.4091, 0.2802, 0.4554], ["H", "2a", 0.4526, 0.4534, 0.0614], ["H", "2a", 0.5044, 0.139, 0.2028], ["H", "2a", 0.5403, 0.3646, 0.8353], ["H", "2a", 0.737, 0.1279, 0.3603], ["H", "2a", 0.771, 0.3405, 0.9894], ["H", "2a", 0.9123, 0.443, 0.3749], ["Cl", "2a", 0.2015, 0.3289, 0.5966]], "relaxed_in": "r²SCAN+rVV10", "starting_structure": "a measured one from the Crystallography Open Database"}, "ground_state": {"method": "r²SCAN+rVV10", "program": "dft", "energy_above_hull_meV_per_atom": 489, "magnetic_order": "none"}, "notes_on_the_results": {"notes": ["Holes, whose edge lies at a point near k = (0.5, 0.19, 0): 2.05 mₑ along c, 56 normal to the bc plane and 150 along b, with a harmonic mean of 5.87. Their density-of-states mass, with all bands and valleys, is 10.6 mₑ. At the edge's own wavevector, the next band lies 0.20 eV lower. Among the states within 0.1 eV of the edge, that vertical distance falls to zero.", "HSE06 puts the valence top at zone-boundary point k = (0.5, 0, 0), so the holes' masses may differ from these.", "The remaining notes are on the crystal's structure and ground state.", "The crystal's relaxation moved far from the starting structure.", "Its volume ends 6% smaller than in the measured structure from which it began. The calculation leaves out thermal and zero-point expansion."]}, "run_times": {"this_property": ["r²SCAN+rVV10 single point with band energies, 6 runs (68 atoms, 18 k-points): from 36 s (bands at 28 k-points) to 4.5 min (bands at 320 k-points) on 16 vCPUs (AMD EPYC), summing to 17 min.", "BoltzTraP2, band interpolation and Boltzmann transport (68 atoms, 8 bands, 648 irreducible k-points): 13 s on 4 vCPUs (AMD EPYC).", "Together these used 4.5 vCPU-hours."]}}